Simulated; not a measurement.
{"material": "Au on 4H-SiC(000-1)", "family": "contacts to silicon carbide", "design": {"semiconductor": "4H-SiC", "face": "(000-1)", "contact": "Au"}, "name": "Au on 4H-SiC(000-1)", "semiconductor": "4H-SiC", "semiconductor_face": "(000-1)", "contact": "Au", "contact_structure": "fcc", "contact_space_group": "Fm-3m", "spin": "none, so any magnetic order is left out", "terminating_element": null, "segregated_element": null, "method": "Periodic cells of alternating semiconductor and contact, each with two interfaces and its own orientation of the contact, which takes the strain. The learned potential PET-MAD chose each cell's endings and arrangement. Our DFT code then relaxed all but the semiconductor's middle in r²SCAN (PAW, 480 eV). A barrier joins r²SCAN's Fermi level to the bulk's HSE06 band edges through the electrostatic potential in that middle, with spin–orbit coupling in the valence edge. It is the named face's, and the interface energy is the mean of that face's and the opposite one's. The interface energy is against the bulk semiconductor and the strained contact, whose strain energy is the learned potential's, at the chemical potentials given, which are in the middle of any range that is left free, and against the pure element for any added atoms. That with no reservoir has each cell at the potentials that favour it least, of those that the two crystals allow. A relaxation has settled once its forces are under 0.12 eV/Å and the next step promises under 0.03 eV, or once they are under 0.35 eV/Å and two steps have gained under 0.03 eV.", "check_against_measurements": {"summary": "This method failed its comparison with measurements on such contacts. Against 8 published barriers of cleanly laid or reacted contacts on bare 6H-SiC, it was 0.39 eV off (root mean square), and 0.18 eV too high on average. Seven more, on oxygen-covered 3C-SiC, were 0.71 eV too low. Over all 15, the difference between two contacts was 0.51 eV off, which is worse than the 0.41 eV of predicting none, and had the right sign in only 12 of 23 pairs that differ by 0.2 eV or more. Most compounds, and interface energies, are unchecked. The calculated gaps are 0.11 to 0.14 eV under the measured ones in Hara's thesis (Kyoto University). So these values are this method's, and aren't known to be a real contact's.", "properties": {}}, "notes": ["on this polar face the barrier is rough, as the potential's slope in the semiconductor's middle is followed in a straight line to the face", "every interface is clean and at 0 K; the search lets the outer 3 to 4 Å of each crystal mix, which for a reactive metal can take up most or all of the contact, as that may be only 11 Å thick", "the search is short and can miss the lowest arrangement, and the barriers have no image lowering or band bending", "the k-mesh is shifted to leave out the zone's centre, so states at a band's very edge aren't sampled; a negative barrier means that the Fermi level lies in the band, and its size is rough", "VASP supplied the band edges' small steps from the k-mesh to the true extrema, and the spin–orbit shift", "the search could add or remove outer atoms, so the element that meets the contact needn't be the one that usually ends this face"], "electron_barrier_eV": 1.12, "hole_barrier_eV": 2.02, "hse06_band_gap_eV": 3.14, "interface_energy_J_per_m2": 1.36, "interface_energy_with_no_reservoir_J_per_m2": 1.71, "values_are": "means over the cells", "cells_without_a_result": 0, "barrier_standard_error_eV": 0.19, "barrier_standard_error_is": "from the 0.27 eV by which such a contact's cells usually scatter", "chemical_potentials_against_the_elements_eV": {"Si": -0.36, "C": -0.36, "Au": 0.0}, "cells": [{"contact_face": "(111)", "contact_strains_percent": [5.5, 5.5], "area_angstrom2": 24.6, "formula": "C24Au17Si27", "electron_barrier_eV": 0.96, "hole_barrier_eV": 2.18, "interface_energy_J_per_m2": 1.35, "rough_electron_barrier_at_the_opposite_face_eV": 1.81, "k_mesh": [6, 6, 1], "largest_force_eV_per_angstrom": 0.06, "relaxation_settled": true, "thickest_mixed_layer_angstrom": 0.0, "contact_atoms": 17, "contact_atoms_over_3.6_angstrom_from_the_semiconductors": 12, "structure_from_the_learned_potential": {"lattice_angstrom": [[4.614, 2.664, 0.0], [-4.614, 2.664, 0.0], [0.004, -0.028, 35.237]], "species": ["Au", "Au", "Au", "Au", "Au", "Au", "Si", "Si", "Si", "C", "C", "C", "Si", "Si", "Si", "C", "C", "C", "Si", "Si", "Si", "C", "C", "C", "Si", "Si", "Si", "C", "C", "C", "Si", "Si", "Si", "C", "C", "C", "Si", "Si", "Si", "C", "C", "C", "Si", "Si", "Si", "C", "C", "C", "Si", "Si", "Si", "C", "C", "C", "Si", "Si", "Si", "Au", "Au", "Au", "Au", "Au", "Au", "Au", "Au", "Au", "Au", "Au"], "cartesian_positions_angstrom": [[-3.079, 3.561, -15.125], [3.065, 3.561, -15.124], [-0.007, 3.568, -15.125], [-0.008, 5.339, -12.819], [1.53, 2.674, -12.819], [-1.545, 2.674, -12.819], [0.003, 5.332, -10.407], [-1.535, 2.667, -10.407], [1.54, 2.668, -10.407], [3.077, 3.554, -9.768], [-3.073, 3.555, -9.768], [0.002, 3.555, -9.768], [3.078, 3.554, -7.875], [-3.073, 3.554, -7.875], [0.002, 3.554, -7.875], [0.002, 1.778, -7.252], [-1.536, 4.441, -7.252], [1.54, 4.441, -7.252], [-0.0, 1.778, -5.356], [1.539, 4.442, -5.355], [-1.538, 4.441, -5.356], [1.538, 0.89, -4.722], [-1.538, 0.889, -4.722], [0.0, 3.554, -4.722], [1.538, 0.888, -2.832], [-1.538, 0.888, -2.832], [0.0, 3.552, -2.832], [-1.538, 2.664, -2.209], [0.0, 0.0, -2.209], [1.538, 2.664, -2.209], [-1.538, 2.664, -0.315], [0.0, 0.0, -0.315], [1.538, 2.664, -0.315], [1.538, 0.888, 0.315], [-1.538, 0.888, 0.315], [0.0, 3.552, 0.315], [1.538, 0.888, 2.203], [-1.538, 0.888, 2.203], [0.0, 3.552, 2.203], [0.0, 1.776, 2.826], [1.538, 4.44, 2.826], [-1.538, 4.44, 2.826], [-0.0, 1.775, 4.719], [1.538, 4.439, 4.716], [-1.538, 4.439, 4.716], [1.54, 0.885, 5.355], [-1.54, 0.885, 5.356], [-0.0, 3.554, 5.354], [-0.002, 3.555, 7.239], [3.07, 3.547, 7.241], [-3.072, 3.546, 7.24], [1.533, 2.659, 7.869], [-1.536, 2.659, 7.871], [-0.001, 0.001, 7.872], [1.242, 2.492, 9.731], [-1.241, 2.496, 9.734], [0.003, 0.339, 9.734], [-3.073, 1.773, 11.199], [3.074, 1.776, 11.2], [0.0, 3.486, 13.361], [1.484, 0.913, 13.362], [-1.488, 0.913, 13.363], [-1.532, 2.653, 15.618], [-0.002, 5.327, 15.618], [1.529, 2.651, 15.618], [-1.54, 4.428, 17.85], [-0.002, 1.764, 17.87], [1.536, 4.428, 17.85]]}, "structure_relaxed_in_r2scan": {"lattice_angstrom": [[4.614, 2.664, 0.0], [-4.614, 2.664, 0.0], [0.003, 0.033, 35.056]], "species": ["Au", "Au", "Au", "Au", "Au", "Au", "Si", "Si", "Si", "C", "C", "C", "Si", "Si", "Si", "C", "C", "C", "Si", "Si", "Si", "C", "C", "C", "Si", "Si", "Si", "C", "C", "C", "Si", "Si", "Si", "C", "C", "C", "Si", "Si", "Si", "C", "C", "C", "Si", "Si", "Si", "C", "C", "C", "Si", "Si", "Si", "C", "C", "C", "Si", "Si", "Si", "Au", "Au", "Au", "Au", "Au", "Au", "Au", "Au", "Au", "Au", "Au"], "cartesian_positions_angstrom": [[-3.06, 3.543, -15.075], [3.053, 3.543, -15.075], [-0.003, 3.579, -15.065], [-0.002, 5.309, -12.787], [1.58, 2.679, -12.787], [-1.586, 2.679, -12.787], [-0.0, 5.336, -10.398], [-1.54, 2.67, -10.4], [1.539, 2.67, -10.4], [3.077, 3.558, -9.762], [-3.077, 3.558, -9.762], [-0.0, 3.556, -9.768], [3.076, 3.555, -7.873], [-3.076, 3.555, -7.873], [-0.0, 3.553, -7.875], [0.0, 1.779, -7.244], [-1.537, 4.443, -7.246], [1.537, 4.442, -7.246], [0.0, 1.778, -5.353], [1.537, 4.441, -5.354], [-1.538, 4.441, -5.354], [1.538, 0.889, -4.718], [-1.538, 0.889, -4.718], [-0.0, 3.553, -4.718], [1.538, 0.888, -2.832], [-1.538, 0.888, -2.832], [0.0, 3.552, -2.832], [-1.538, 2.664, -2.209], [0.0, 0.0, -2.209], [1.538, 2.664, -2.209], [-1.538, 2.664, -0.315], [0.0, 0.0, -0.315], [1.538, 2.664, -0.315], [1.538, 0.888, 0.315], [-1.538, 0.888, 0.315], [0.0, 3.552, 0.315], [1.538, 0.888, 2.203], [-1.538, 0.888, 2.203], [0.0, 3.552, 2.203], [0.0, 1.776, 2.826], [1.538, 4.44, 2.826], [-1.538, 4.44, 2.826], [-0.0, 1.77, 4.721], [1.538, 4.434, 4.718], [-1.538, 4.434, 4.718], [1.54, 0.88, 5.357], [-1.54, 0.88, 5.358], [-0.0, 3.547, 5.351], [-0.0, 3.544, 7.235], [3.069, 3.535, 7.246], [-3.069, 3.536, 7.245], [1.532, 2.65, 7.869], [-1.532, 2.65, 7.869], [0.0, -0.014, 7.87], [1.222, 2.541, 9.732], [-1.224, 2.542, 9.732], [0.001, 0.258, 9.74], [-3.03, 1.8, 11.216], [3.03, 1.802, 11.216], [-0.0, 3.527, 13.346], [1.462, 0.961, 13.372], [-1.462, 0.962, 13.373], [-1.53, 2.697, 15.58], [0.0, 5.347, 15.578], [1.529, 2.696, 15.58], [-1.535, 4.471, 17.772], [-0.0, 1.808, 17.803], [1.535, 4.471, 17.772]]}}, {"contact_face": "(111)", "contact_strains_percent": [5.5, 5.5], "area_angstrom2": 57.4, "formula": "C56Au40Si63", "electron_barrier_eV": 1.28, "hole_barrier_eV": 1.86, "interface_energy_J_per_m2": 1.37, "rough_electron_barrier_at_the_opposite_face_eV": 1.64, "k_mesh": [4, 4, 1], "largest_force_eV_per_angstrom": 0.087, "relaxation_settled": true, "thickest_mixed_layer_angstrom": 0.9, "contact_atoms": 40, "contact_atoms_over_3.6_angstrom_from_the_semiconductors": 22, "structure_from_the_learned_potential": {"lattice_angstrom": [[6.152, 5.327, 0.0], [-7.689, 2.664, 0.0], [-3.35, -0.048, 35.46]], "species": ["Au", "Au", "Au", "Au", "Au", "Au", "Au", "Si", "Au", "Au", "Au", "Au", "Au", "Au", "Au", "Si", "Si", "Si", "Si", "Si", "Si", "Si", "C", "C", "C", "C", "C", "C", "C", "Si", "Si", "Si", "Si", "Si", "Si", "Si", "C", "C", "C", "C", "C", "C", "C", "Si", "Si", "Si", "Si", "Si", "Si", "Si", "C", "C", "C", "C", "C", "C", "C", "Si", "Si", "Si", "Si", "Si", "Si", "Si", "C", "C", "C", "C", "C", "C", "C", "Si", "Si", "Si", "Si", "Si", "Si", "Si", "C", "C", "C", "C", "C", "C", "C", "Si", "Si", "Si", "Si", "Si", "Si", "Si", "C", "C", "C", "C", "C", "C", "C", "Si", "Si", "Si", "Si", "Si", "Si", "Si", "C", "C", "C", "C", "C", "C", "C", "Si", "Si", "Si", "Si", "Si", "Si", "Si", "C", "C", "C", "C", "C", "C", "C", "Si", "Si", "Si", "Si", "Si", "Si", "Au", "Au", "Au", "Au", "Au", "Au", "Au", "Au", "Au", "Au", "Au", "Au", "Au", "Au", "Au", "Au", "Au", "Au", "Au", "Au", "Au", "Au", "Au", "Au", "Au", "Au"], "cartesian_positions_angstrom": [[-2.139, 2.682, -15.46], [3.505, 4.791, -15.454], [0.446, 0.746, -15.399], [0.721, 3.775, -15.311], [1.129, 6.735, -15.309], [-1.692, 5.65, -15.292], [-4.512, 4.48, -15.215], [-1.482, 0.92, -13.763], [0.032, 5.304, -12.863], [-3.145, 5.439, -12.803], [1.489, 2.574, -12.818], [-4.519, 2.718, -12.804], [2.787, 5.121, -12.797], [-1.157, 7.797, -12.783], [-1.629, 3.082, -12.771], [0.004, 5.329, -10.413], [1.538, 2.658, -10.406], [-3.079, 5.337, -10.398], [3.057, 5.32, -10.405], [-4.604, 2.672, -10.398], [-1.512, 7.978, -10.4], [-1.535, 2.694, -10.394], [-1.534, 0.89, -9.829], [1.535, 6.222, -9.767], [3.073, 3.55, -9.761], [-1.534, 6.209, -9.763], [-6.145, 3.554, -9.759], [0.009, 3.558, -9.764], [-3.077, 3.561, -9.755], [-1.536, 0.89, -7.898], [1.536, 6.218, -7.873], [3.075, 3.553, -7.869], [-1.534, 6.215, -7.87], [-6.149, 3.554, -7.868], [0.003, 3.557, -7.871], [-3.076, 3.556, -7.866], [-3.073, 1.775, -7.261], [4.615, 4.445, -7.263], [-0.003, 1.777, -7.261], [0.0, 7.106, -7.25], [1.539, 4.443, -7.251], [-1.536, 4.441, -7.249], [-4.614, 4.442, -7.247], [-0.002, 1.777, -5.358], [1.538, 4.442, -5.353], [-4.614, 4.442, -5.351], [4.614, 4.444, -5.358], [-3.073, 1.776, -5.358], [-1.537, 4.442, -5.352], [0.001, 7.105, -5.353], [-6.153, 3.554, -4.723], [3.077, 3.555, -4.723], [-3.075, 3.552, -4.724], [-1.538, 6.218, -4.724], [-1.538, 0.889, -4.724], [0.0, 3.552, -4.723], [1.54, 6.218, -4.723], [-6.152, 3.552, -2.832], [3.076, 3.552, -2.832], [-3.076, 3.552, -2.832], [-1.538, 6.215, -2.832], [-1.538, 0.888, -2.832], [0.0, 3.552, -2.832], [1.538, 6.215, -2.832], [-4.614, 2.664, -2.209], [-3.076, 5.327, -2.209], [-1.538, 2.664, -2.209], [0.0, 5.327, -2.209], [0.0, 0.0, -2.209], [1.538, 2.664, -2.209], [3.076, 5.327, -2.209], [-4.614, 2.664, -0.315], [-3.076, 5.327, -0.315], [-1.538, 2.664, -0.315], [0.0, 5.327, -0.315], [0.0, 0.0, -0.315], [1.538, 2.664, -0.315], [3.076, 5.327, -0.315], [-6.152, 3.552, 0.315], [3.076, 3.552, 0.315], [-3.076, 3.552, 0.315], [-1.538, 6.215, 0.315], [-1.538, 0.888, 0.315], [0.0, 3.552, 0.315], [1.538, 6.215, 0.315], [-6.152, 3.552, 2.203], [3.076, 3.552, 2.203], [-3.076, 3.552, 2.203], [-1.538, 6.215, 2.203], [-1.538, 0.888, 2.203], [0.0, 3.552, 2.203], [1.538, 6.215, 2.203], [0.0, 1.776, 2.826], [1.538, 4.44, 2.826], [-4.614, 4.44, 2.826], [4.614, 4.44, 2.826], [-3.076, 1.776, 2.826], [-1.538, 4.44, 2.826], [0.0, 7.103, 2.826], [0.001, 1.774, 4.733], [1.528, 4.445, 4.721], [-4.616, 4.437, 4.711], [4.615, 4.445, 4.71], [-3.077, 1.765, 4.723], [-1.534, 4.435, 4.712], [0.008, 7.109, 4.719], [-6.148, 3.551, 5.38], [3.069, 3.557, 5.315], [-3.075, 3.541, 5.326], [-1.53, 6.218, 5.317], [-1.537, 0.887, 5.383], [-0.001, 3.549, 5.382], [1.533, 6.217, 5.388], [3.083, 3.548, 7.176], [-1.547, 6.205, 7.182], [-3.074, 3.559, 7.195], [-6.146, 3.546, 7.281], [-1.541, 0.885, 7.287], [0.003, 3.546, 7.284], [1.528, 6.218, 7.297], [-3.079, 5.329, 7.712], [1.566, 2.664, 7.879], [3.072, 5.308, 7.877], [-1.539, 7.963, 7.884], [-1.552, 2.675, 7.901], [-0.03, 5.321, 7.894], [-4.595, 2.683, 7.906], [1.946, 2.841, 9.728], [3.009, 4.968, 9.736], [-1.509, 7.576, 9.745], [-0.397, 5.442, 9.757], [-1.864, 2.86, 9.777], [-4.269, 2.923, 9.771], [-3.053, 5.407, 9.911], [-1.541, 0.719, 11.146], [-6.14, 3.627, 11.165], [-0.007, 3.484, 11.192], [1.455, 6.245, 11.183], [-2.811, 6.088, 12.593], [2.2, 3.056, 13.18], [-2.435, 3.421, 13.227], [-0.09, 5.154, 13.39], [-0.18, 1.549, 13.422], [3.109, 5.89, 13.451], [-5.302, 2.541, 13.503], [-0.839, 3.454, 15.593], [1.577, 1.536, 15.622], [1.892, 4.566, 15.583], [-3.605, 2.312, 15.675], [-3.323, 5.366, 15.32], [4.836, 5.589, 15.614], [-0.498, 6.566, 15.681], [0.901, 3.149, 17.852], [-4.331, 4.015, 17.796], [3.71, 4.261, 17.811], [-1.881, 2.08, 17.87], [-1.625, 5.106, 17.782], [-7.297, 2.822, 17.89], [1.379, 6.218, 17.837]]}, "structure_relaxed_in_r2scan": {"lattice_angstrom": [[6.152, 5.327, 0.0], [-7.689, 2.664, 0.0], [-3.207, -0.024, 35.243]], "species": ["Au", "Au", "Au", "Au", "Au", "Au", "Au", "Si", "Au", "Au", "Au", "Au", "Au", "Au", "Au", "Si", "Si", "Si", "Si", "Si", "Si", "Si", "C", "C", "C", "C", "C", "C", "C", "Si", "Si", "Si", "Si", "Si", "Si", "Si", "C", "C", "C", "C", "C", "C", "C", "Si", "Si", "Si", "Si", "Si", "Si", "Si", "C", "C", "C", "C", "C", "C", "C", "Si", "Si", "Si", "Si", "Si", "Si", "Si", "C", "C", "C", "C", "C", "C", "C", "Si", "Si", "Si", "Si", "Si", "Si", "Si", "C", "C", "C", "C", "C", "C", "C", "Si", "Si", "Si", "Si", "Si", "Si", "Si", "C", "C", "C", "C", "C", "C", "C", "Si", "Si", "Si", "Si", "Si", "Si", "Si", "C", "C", "C", "C", "C", "C", "C", "Si", "Si", "Si", "Si", "Si", "Si", "Si", "C", "C", "C", "C", "C", "C", "C", "Si", "Si", "Si", "Si", "Si", "Si", "Au", "Au", "Au", "Au", "Au", "Au", "Au", "Au", "Au", "Au", "Au", "Au", "Au", "Au", "Au", "Au", "Au", "Au", "Au", "Au", "Au", "Au", "Au", "Au", "Au", "Au"], "cartesian_positions_angstrom": [[-2.4, 2.626, -15.347], [3.423, 4.848, -15.438], [0.345, 0.92, -15.328], [0.632, 3.857, -15.225], [0.893, 6.832, -15.24], [-1.8, 5.595, -15.242], [-4.586, 4.58, -15.14], [-1.608, 0.917, -13.647], [-0.01, 5.391, -12.81], [-3.134, 5.419, -12.766], [1.484, 2.536, -12.781], [-4.506, 2.721, -12.789], [2.747, 4.993, -12.74], [-1.193, 7.892, -12.76], [-1.553, 3.099, -12.737], [-0.006, 5.325, -10.394], [1.539, 2.658, -10.382], [-3.08, 5.331, -10.385], [3.052, 5.308, -10.383], [-4.611, 2.667, -10.393], [-1.519, 7.976, -10.385], [-1.541, 2.687, -10.381], [-1.541, 0.886, -9.814], [1.53, 6.221, -9.759], [3.072, 3.546, -9.731], [-1.54, 6.208, -9.748], [-6.146, 3.551, -9.742], [0.008, 3.554, -9.752], [-3.08, 3.557, -9.742], [-1.536, 0.887, -7.889], [1.537, 6.217, -7.865], [3.076, 3.548, -7.853], [-1.535, 6.212, -7.861], [-6.146, 3.551, -7.859], [0.006, 3.553, -7.862], [-3.075, 3.552, -7.858], [-3.072, 1.772, -7.25], [4.616, 4.443, -7.248], [-0.002, 1.774, -7.251], [0.001, 7.102, -7.238], [1.54, 4.441, -7.237], [-1.535, 4.438, -7.238], [-4.612, 4.437, -7.232], [-0.001, 1.775, -5.353], [1.538, 4.44, -5.346], [-4.612, 4.438, -5.344], [4.616, 4.442, -5.352], [-3.073, 1.773, -5.352], [-1.536, 4.439, -5.347], [0.002, 7.102, -5.347], [-6.153, 3.551, -4.719], [3.078, 3.552, -4.719], [-3.075, 3.549, -4.719], [-1.538, 6.215, -4.719], [-1.537, 0.887, -4.72], [0.0, 3.55, -4.719], [1.54, 6.215, -4.718], [-6.152, 3.552, -2.832], [3.076, 3.552, -2.832], [-3.076, 3.552, -2.832], [-1.538, 6.215, -2.832], [-1.538, 0.888, -2.832], [0.0, 3.552, -2.832], [1.538, 6.215, -2.832], [-4.614, 2.664, -2.209], [-3.076, 5.327, -2.209], [-1.538, 2.664, -2.209], [0.0, 5.327, -2.209], [0.0, 0.0, -2.209], [1.538, 2.664, -2.209], [3.076, 5.327, -2.209], [-4.614, 2.664, -0.315], [-3.076, 5.327, -0.315], [-1.538, 2.664, -0.315], [0.0, 5.327, -0.315], [0.0, 0.0, -0.315], [1.538, 2.664, -0.315], [3.076, 5.327, -0.315], [-6.152, 3.552, 0.315], [3.076, 3.552, 0.315], [-3.076, 3.552, 0.315], [-1.538, 6.215, 0.315], [-1.538, 0.888, 0.315], [0.0, 3.552, 0.315], [1.538, 6.215, 0.315], [-6.152, 3.552, 2.203], [3.076, 3.552, 2.203], [-3.076, 3.552, 2.203], [-1.538, 6.215, 2.203], [-1.538, 0.888, 2.203], [0.0, 3.552, 2.203], [1.538, 6.215, 2.203], [0.0, 1.776, 2.826], [1.538, 4.44, 2.826], [-4.614, 4.44, 2.826], [4.614, 4.44, 2.826], [-3.076, 1.776, 2.826], [-1.538, 4.44, 2.826], [0.0, 7.103, 2.826], [-0.001, 1.774, 4.73], [1.528, 4.443, 4.722], [-4.615, 4.439, 4.713], [4.616, 4.443, 4.712], [-3.075, 1.768, 4.722], [-1.534, 4.436, 4.713], [0.006, 7.11, 4.718], [-6.15, 3.555, 5.369], [3.071, 3.556, 5.32], [-3.075, 3.545, 5.328], [-1.531, 6.218, 5.32], [-1.537, 0.884, 5.374], [-0.005, 3.548, 5.375], [1.535, 6.218, 5.373], [3.083, 3.542, 7.188], [-1.543, 6.205, 7.189], [-3.07, 3.558, 7.202], [-6.145, 3.554, 7.268], [-1.536, 0.876, 7.276], [-0.008, 3.545, 7.278], [1.532, 6.216, 7.274], [-3.072, 5.326, 7.747], [1.55, 2.672, 7.868], [3.071, 5.305, 7.862], [-1.525, 7.968, 7.873], [-1.558, 2.653, 7.892], [-0.019, 5.324, 7.876], [-4.598, 2.68, 7.887], [1.798, 2.948, 9.717], [2.968, 4.979, 9.708], [-1.383, 7.639, 9.726], [-0.314, 5.518, 9.735], [-1.9, 2.684, 9.76], [-4.266, 2.863, 9.738], [-3.007, 5.439, 9.918], [-1.511, 0.57, 11.114], [-6.003, 3.745, 11.137], [-0.203, 3.556, 11.149], [1.491, 6.256, 11.183], [-2.725, 6.165, 12.618], [2.256, 3.067, 13.18], [-2.31, 3.47, 13.18], [0.063, 5.184, 13.359], [-0.114, 1.524, 13.337], [3.15, 5.936, 13.418], [-5.16, 2.617, 13.459], [-0.748, 3.519, 15.515], [1.613, 1.521, 15.574], [1.945, 4.589, 15.526], [-3.472, 2.362, 15.62], [-3.298, 5.327, 15.264], [4.877, 5.555, 15.521], [-0.429, 6.636, 15.607], [0.965, 3.166, 17.739], [-4.302, 3.995, 17.742], [3.691, 4.276, 17.705], [-1.766, 2.187, 17.756], [-1.638, 5.2, 17.667], [-7.327, 2.861, 17.782], [1.474, 6.277, 17.717]]}}], "notes_on_the_results": {"notes": ["the search could add or remove atoms at the chemical potentials given, as if from a reservoir, and the interface energy includes what that gained; had the two crystals been their only source, with pure elements left over, the same cells would give 1.71 J/m², or less if those elements reacted in turn"]}, "run_times": ["structure search with the learned potential PET-MAD, 3 runs (68 to 166 atoms): 401 to 618 s each on 16 vCPUs (AMD EPYC, Intel Xeon).", "r²SCAN relaxation in our DFT code, 2 runs (68 to 159 atoms): 116 to 181 s each on 16 vCPUs (AMD EPYC).", "r²SCAN single point in our DFT code (68 atoms): 111 s on 16 vCPUs (AMD EPYC).", "r²SCAN single point in our DFT code (159 atoms): 151 s on 16 vCPUs (AMD EPYC)."]}